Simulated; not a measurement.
{"formula": "Ag2FeSnS4", "space_group": "I-42m", "property": "barrier to an ion's migration", "of": {"ion": "Ag", "charge": 1, "mechanism": "interstitial", "path": "the easiest that leads in all three directions"}, "method": {"name": "r²SCAN in a supercell, on paths from nudged elastic bands in the learned potential PET-OMat", "program": "The DFT code, with UPET 0.3.1 and ASE 3.30 for the paths", "known_error": "For insulators' own interstitials we have compared only four barriers with measurements, and plain r²SCAN was 0.2 to 0.4 eV too low for F in three fluorites, and 0.06 for Ag in AgBr; none of those tests was on a magnet."}, "notes": ["The barrier is the least energy, above the lowest form of one isolated interstitial, at which the hops that were found join into one network in three directions. The energy to make the interstitial, its binding to other defects, and zero-point motion are left out.", "The supercell has 64 atoms and repeats every 11.1 Å, with the crystal's lattice held. The interstitial is made by adding Ag⁺, against a uniform background charge, so no polaron goes with it.", "The potential's own figures, the hops' lengths and the size corrections come from structures that the learned potential PET-OMat relaxed and DFT didn't. The potential was trained on PBE, and has no notion of charge.", "Each energy has its own size correction, for the strain between the defect and its periodic copies, which the potential finds in a cell of 320 atoms.", "PET-OMat takes no spins as input, and learned mostly from parallel ones.", "The search follows a limited number of forms and hops, and can miss a lower path.", "Fixed settings of the search for hops, unless a run says otherwise: BFGS relaxes the defect's forms to 0.015 eV/Å or for 150 steps, whichever comes first. Each hop is first relaxed halfway along, in up to 5 of the roomiest ways past the atoms in between. Only hops that may bear on a barrier, and a few more, get a band, by one of those ways. Another way gets one only if its middle lies below that band's top, so a lower way can be missed. A band starts with 5 to 9 images between its ends, and has springs of 1 eV/Å² and the improved tangent. FIRE moves it to 0.3 eV/Å or for 25 steps, and then, with its top image climbing and looser limits for the others, to 0.04 eV/Å or for 80 steps. A band that passes a resting place is split there. A top image that hasn't settled is then moved on its own, by BFGS. A hop is given up if its ends relax to other places, if over 0.12 eV/Å is left on its top image, or if an atom jumps over 2.2 Å between images. In a larger cell BFGS relaxes each form and saddle to 0.01 eV/Å or for 110 steps, with a saddle kept from moving along its unstable mode, or along its band if none is found. It counts as lost there if its fastest atom's distance to one of its 4 nearest neighbours changes by over 0.3 Å. Any band still running 120 minutes into the search is stopped, and so is any relaxation at 180 minutes.", "Fixed settings of the denser bands in PET-OMat: up to 12 hops that still have no saddle, and may decide the easiest path or the barrier that was asked for, get such bands from two starts, and keep the lower. Those have 7 to 35 images between their ends, whatever number the run has set, and springs of 5 eV/Å². FIRE moves them whole for up to 250 steps, and only then do their top images climb, by BFGS. They are given up 220 minutes into the search, and in this potential the search's other two limits on time are 180 minutes longer than usual.", "Fixed settings of DFT's correction of a hop: it takes up to 10 quasi-Newton steps, which start from the potential's force constants and move no atom over 0.2 Å. They end once the next is predicted to change the energy by under 0.02 eV, or 0.06 after the last that is allowed, and that change is added. A saddle whose first forces reach 0.15 eV/Å (rms) is also tested by a step off it, if any step is left.", "The values leave out spin–orbit coupling.", "The remaining notes are on the crystal's structure and ground state.", "r²SCAN can choose the wrong magnetic order, or give one to a crystal that really has none."], "caution": "The crystal's structure or ground state is in some doubt; see the notes after the results.", "structure": {"cell": {"a": 5.542, "c": 11.906}, "sites": [["Ag", "4d", 0, 0.5, 0.25], ["Fe", "2a", 0, 0, 0], ["Sn", "2b", 0, 0, 0.5], ["S", "8i", 0.2407, 0.2407, 0.1139]], "relaxed_in": "r²SCAN", "starting_structure": "a calculated one from the Materials Project"}, "values": {"barrier_in_all_three_directions_eV": 0.34, "hops_calculated_in_DFT": [{"between": "form A and form A", "length_Å": 3.1, "saddle_above_the_lowest_form_eV": 0.1}, {"between": "form C and form A", "atoms_move_by_Å": [2.77, 2.11], "saddle_above_the_lowest_form_eV": 0.1}, {"between": "form A and form D", "atoms_move_by_Å": [1.59, 0.88], "saddle_above_the_lowest_form_eV": 0.18}, {"between": "form A and form D", "atoms_move_by_Å": [2.9, 1.5], "saddle_above_the_lowest_form_eV": 0.18}, {"between": "form D and form D", "atoms_move_in_step": false, "atoms_move_by_Å": [2.79, 1.5, 1.5], "saddle_above_the_lowest_form_eV": 0.34}, {"between": "form D and form D", "atoms_move_in_step": false, "atoms_move_by_Å": [2.79, 1.5, 1.5], "saddle_above_the_lowest_form_eV": 0.34}], "energy_above_the_lowest_form_eV": {"form C": 0.0, "form A": 0.04, "form B": 0.05, "form D": 0.17}, "neighbours_of_the_ion_that_moves_farthest": {"at_the_limiting_saddle": "4 S at 2.48 to 2.64 Å and 2 Fe at 2.82 Å", "nearest_other_atom_there": "Ag at 2.84 Å", "nearest_S_there_had_they_not_moved": "2.23 to 2.54 Å"}, "size_correction_in_the_barrier_eV": -0.01, "by_the_learned_potential_alone": {"barrier_in_all_three_directions_eV": 0.18, "energies_along_the_limiting_hop_without_size_correction_eV": [0.06, 0.09, 0.15, 0.19, 0.17, 0.19, 0.14, 0.08, 0.06], "limiting_hop_bows_by_Å": 0.0}}, "ground_state": {"method": "r²SCAN", "program": "dft", "energy_above_hull_meV_per_atom": 26, "magnetic_order": "antiferromagnetic"}, "notes_on_the_results": {"notes": ["As the potential relaxes it, without DFT, the interstitial can rest in several forms. Form A is at (0.18, 0.18, 0.80), with 3 S at 2.42 to 2.61 Å, 1 Fe at 2.78 Å and 2 Ag at 2.80 Å. Form B, which is 0.01 eV higher, is a pair of Ag atoms 2.77 Å apart, in place of one on a site of Ag. Form C, which is 0.01 eV higher, is at (0.00, 0.00, 0.25), with 4 S at 2.57 to 2.68 Å, 1 Fe at 3.01 Å, 1 Sn at 3.11 Å and 4 Ag at 2.90 Å. Form D, which is 0.07 eV higher, is a pair of Ag atoms 2.76 Å apart, in place of one on a site of Ag.", "The supercell's net moment is 0.0 μB with the interstitial at rest, and 0.0 at the saddle. Each was started from one pattern of spins, and other states of the spins or orbitals, which weren't searched, could shift the barrier.", "On the potential's interstitial and saddle, r²SCAN found forces of 0.09 eV/Å (rms). Relaxing them in r²SCAN moved atoms by up to 0.13 Å. That took 2 steps for the interstitial and 4 steps for the saddle.", "Of 40 candidate hops, the potential has a finished band for 33. The search dropped 7 of the 40 beforehand, for lying over about 5 eV halfway or for sliding to another resting place. With no correction for the cell's size, it has the limiting hop's top at 0.19 eV. The lowest hops that this calculation left to the potential are one from form A to form B, of 1.51 Å, with its top at 0.00 eV; one from form C to form A, of 1.52 Å, at 0.04 eV; one from form C to form B, in which 2 atoms move together, by 2.01 and 1.51 Å, at 0.04 eV.", "The easiest path, which crosses the crystal along ⟨110⟩, or along a like direction in a separate row, takes 0.04 eV, by a calculation that rests partly on structures which only the potential relaxed.", "In the supercell the potential has 0.00 eV for the saddle that limits its own easiest path, and on the same structures, with no atom moved, a second potential, MACE-MPA-0, has −0.03 eV.", "The remaining notes are on the crystal's structure and ground state.", "Without a U, the gap in r²SCAN of a compound with moments on an open d shell can be several times too narrow."]}, "run_times": {"this_property": ["The learned potential PET-OMat, relaxations and nudged elastic bands for an interstitial's hops, then single points of the smaller cell in MACE-MPA-0 (65 atoms, at least 33 paths, minima and saddles relaxed again with 321 atoms): 20 min on 16 vCPUs (AMD EPYC).", "The learned potential PET-OMat, finite-difference Hessian to precondition DFT's steps, 10 runs (65 atoms): 33 to 50 s each on 4 vCPUs (AMD EPYC), summing to 6.9 min.", "r²SCAN single point, 28 runs (65 atoms, 9 k-points, spin-polarised, charged cell): 36 s to 2.5 min each on 16 vCPUs, summing to 40 min.", "Together these used 16 vCPU-hours."]}}